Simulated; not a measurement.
{"property": "hyperfine couplings of a paramagnetic defect, as ESR and ENDOR would see them", "host": "4H-SiC", "formula": "SiC", "defect": "B on a site of Si next to Cl on a site of C", "symbol": "B_Si–Cl_C", "charge": -1, "spin_S": "1/2", "lies_on": "the hexagonal site of C and the quasi-cubic site of Si", "method": "Every coupling is calculated by DFT, and not measured, in the plane-wave PAW program VASP 6.6.1 (a patched build), with the tensors as in Szász, Hornos, Marsman and Gali (Phys. Rev. B 88, 075202). Each is under its method's name: the screened hybrid HSE06; DD-PBE0, an unscreened hybrid with a share of 1/ε∞ = 0.151 of exact exchange (with ε∞ from r²SCAN in our DFT code); the meta-GGA r²SCAN; or the GGA PBEsol. With less exact exchange a trapped carrier tends to spread further. The cell has 160 sites, on r²SCAN's lattice from our DFT code, with the Γ point alone, a cutoff of 400 eV and the PAW files B, C, Cl_GW and Si_GW. The starting structure and the spin came from an earlier search over sites, shapes and spins, in r²SCAN and HSE06 in our DFT code. HSE06 relaxed it at that spin, aiming at forces under 0.05 eV/Å. Each method was then made self-consistent at that one structure and spin, from HSE06's orbitals. To show the one k-point's error, which is probably smaller in the hybrids, PBEsol was also run on a 2×2×2 Monkhorst–Pack mesh. The contact term includes VASP's perturbative term for the core's polarisation at B and C, which VASP finds with a GGA's potential in every method. It leaves out the frozen core's polarisation at Cl and Si. The calculation is scalar-relativistic, with no spin–orbit coupling, and so has no g shift and no orbital term. It has no vibrations either. Nuclear spins, moments and abundances are from EasySpin's table, after Stone (IAEA INDC(NDS)-0658 and 0650).", "lab_check": "For nuclei other than transition-metal guests' own, the method passed its check against 73 measured couplings of 45 centres: HSE06's median error in a coupling's size was 7%, with 65 within 30%. DD-PBE0's was 7%, r²SCAN's 10% and PBEsol's 19%. HSE06's median error in 16 measured quadrupole couplings' sizes was 8%, and 58 of 71 centres had the point group of their source's model. Signs weren't checked, and many of the measured values were read from abstracts or from others' tables. Another 8 measured centres have no finished calculation.", "known_error": "In tests in HSE06 on a few centres, the largest coupling of the atom with the most spin changed by up to 7% in a cell twice as large (5 centres, in SiC, AlN, Si₃N₄ and HfO₂), by up to 3% with a higher cutoff and finer grids (9 centres), and by under 1% when relaxed further (10). In the first two of those tests, weaker couplings changed by up to 11% and 6%. All of those were at the Γ point. For five more centres in smaller cells of InGaZnO₄, In₂O₃ and ZnO, three of them at a mean-value point, the higher cutoff and finer grids changed none by over 4%. In narrower gaps the spin reaches further, and the errors are larger: for Se⁺ in Si, in PBEsol, 512 sites on a mesh changed the nearest Si's coupling by about 20%, and a weaker one by over a factor of two. Each PAW file was tested on a few small radicals or free ions, against all-electron X2C in PySCF in the same functional, with the coupling's operator by our own code. Each isotope below has VASP's error in a for the worst test with s-like spin, and for the worst with pure p or d spin, whose a comes from polarisation alone, where there was such a test. Those errors are percentages of the all-electron HSE06 value, and a positive one lies on the side away from zero. With p or d spin, much of r²SCAN's and PBEsol's difference from HSE06 in a is this error in the core's treatment, so b and the atoms' spins compare the functionals more fairly. The field gradients weren't tested in that way. Quadrupole couplings of B, Zn, Ga, Ge and In may be somewhat off. Searching 61 defects again, with three times the random moves, found a lower state at 7 of their 183 stable charges (4%).", "definitions": "Couplings are for H = S·A·I, with the state's whole spin S, and include the sign of the isotope's magnetic moment. The isotropic part a is the contact term. The axial part b is half of the dipolar principal value of largest size, so an axial tensor has a + 2b along its axis and a − b across it. At g = 2, 28.0 MHz splits a line by 1 mT. Vzz is the electric field gradient's principal value of largest size, and η is |Vxx − Vyy|/|Vzz|. In the methods other than HSE06, b and Vzz are from the principal values whose axes lie nearest to HSE06's. An atom's spin is the net spin, in electrons, of all the space that is nearer to it than to any other atom, so a vacancy's is shared among its neighbours. The parts by angular momentum are those within its PAW sphere, which misses much of a diffuse orbital and can take in some of a neighbour's. Places are in Å from the defect's middle. They and the axes are in the Cartesian frame of the primitive cell below. A small v is a vacancy.", "structure_in_HSE06": {"in_words": "One B lies 0.46 Å from a 4-fold site of Si, with 3 C at 1.65 Å. One Cl lies on a 4-fold site of C, with 3 Si at 2.14 to 2.61 Å and 1 B at 2.31 Å. Those two atoms are 2.31 Å apart. Of the host's other atoms, these have drawn together: Si–Si from 3.08 to 2.49 Å, Si–Si from 3.08 to 2.51 Å and Si–Si from 3.08 to 2.51 Å.", "atoms_as_element_x_y_z_spin": ["B 0.94 -0.54 0.39 0.00", "Cl -0.94 0.54 -0.39 0.02", "C 0.62 -1.99 -0.32 0.00", "C 2.04 0.47 -0.32 0.00", "C 0.63 -0.35 2.00 0.00", "Si -2.71 -0.44 0.31 0.00", "Si -0.97 0.57 -2.83 0.31", "Si -0.97 3.00 0.47 0.00"]}, "spin_on_all_atoms_by_element": {"HSE06": {"B": 0.0, "C": 0.3, "Cl": 0.02, "Si": 0.68}, "DD-PBE0": {"B": 0.0, "C": 0.3, "Cl": 0.02, "Si": 0.68}, "r²SCAN": {"B": 0.0, "C": 0.3, "Cl": 0.02, "Si": 0.68}, "PBEsol": {"B": 0.0, "C": 0.32, "Cl": 0.02, "Si": 0.66}, "PBEsol on the mesh": {"B": 0.0, "C": 0.32, "Cl": 0.02, "Si": 0.66}}, "isotopes": {"³⁵Cl": {"I": "3/2", "γ/2π_MHz/T": 4.177, "Q_barn": -0.0817, "natural_abundance_percent": 75.78, "tests_on_radicals": {"with s-like spin": {"all_electron_a_in_HSE06_MHz": 75.1, "VASP's_error_percent": {"HSE06": 2, "r²SCAN": -10, "PBEsol": 9}}, "with pure p spin": {"all_electron_a_in_HSE06_MHz": -17.0, "VASP's_error_percent": {"HSE06": -28, "r²SCAN": 82, "PBEsol": -97}}, "VASP's_error_in_b_in_HSE06_percent": 0}}, "¹¹B": {"I": "3/2", "γ/2π_MHz/T": 13.663, "Q_barn": 0.04059, "natural_abundance_percent": 80.1, "tests_on_radicals": {"with s-like spin": {"all_electron_a_in_HSE06_MHz": 375, "VASP's_error_percent": {"HSE06": 1, "r²SCAN": 2, "PBEsol": 4}}, "with pure p spin": {"all_electron_a_in_HSE06_MHz": -22.0, "VASP's_error_percent": {"HSE06": 99, "r²SCAN": -81, "PBEsol": 5}}, "VASP's_error_in_b_in_HSE06_percent": 2}}, "²⁹Si": {"I": "1/2", "γ/2π_MHz/T": -8.465, "natural_abundance_percent": 4.6832, "tests_on_radicals": {"with s-like spin": {"all_electron_a_in_HSE06_MHz": -416, "VASP's_error_percent": {"HSE06": 1, "r²SCAN": -5, "PBEsol": 2}}, "with pure p spin": {"all_electron_a_in_HSE06_MHz": -145, "VASP's_error_percent": {"HSE06": 3, "r²SCAN": -15, "PBEsol": 8}}, "VASP's_error_in_b_in_HSE06_percent": -1}}, "¹³C": {"I": "1/2", "γ/2π_MHz/T": 10.708, "natural_abundance_percent": 1.07, "tests_on_radicals": {"with s-like spin": {"all_electron_a_in_HSE06_MHz": 288, "VASP's_error_percent": {"HSE06": 1, "r²SCAN": 9, "PBEsol": 5}}, "with pure p spin": {"all_electron_a_in_HSE06_MHz": 83.2, "VASP's_error_percent": {"HSE06": 5, "r²SCAN": 40, "PBEsol": 19}}, "VASP's_error_in_b_in_HSE06_percent": 3}}}, "about_the_shells": "No symmetry was imposed on the runs. The approximate point group has those of the crystal's operations that keep the nearby atoms within 0.07 Å (0.2 Å in a flexible network, if its bonds match), and the main spins and their couplings within 15%, in HSE06 or on a mesh if one was run. Spins and tensors are averaged over it, since the supercell and its k-point often have less symmetry than the defect. Where they split like nuclei by more than that, the group found is too low. A shell is the nuclei of one element that lie about as far from the defect's middle and whose principal values match within about 5% of the largest, by symmetry or by chance. Its values are their mean, and its place, neighbours and axis are those of one of them. Only the defect's own atoms, those with the most spin and the most strongly coupled are given, and none that lies nearly as close to the defect's image in the next cell. The values are for one frozen structure, whose spin can be gathered on fewer atoms than ESR finds. A real centre that hops or tunnels between like distortions shows their average, and one on another of the host's sites may differ.", "approximate_point_group": "C1", "shells": [{"nucleus": "³⁵Cl", "count": 1, "role": "the defect's own", "place_Å": "-0.94 0.54 -0.39", "from_the_nearest_atom_with_the_most_spin_Å": 2.44, "neighbours": "2 Si at 2.14 to 2.44 Å and 1 B at 2.31 Å", "spin_on_each_atom": {"HSE06": 0.019, "DD-PBE0": 0.019, "r²SCAN": 0.018, "PBEsol": 0.018, "PBEsol on the mesh": 0.019}, "spin_in_its_sphere_in_HSE06": {"s": 0.005, "p": 0.011, "d": 0.001}, "isotropic_a_MHz": {"HSE06": 43.1, "DD-PBE0": 42.1, "r²SCAN": 40.7, "PBEsol": 39.8, "PBEsol on the mesh": 47.5}, "axial_b_MHz": {"HSE06": 2.93, "DD-PBE0": 2.87, "r²SCAN": 2.72, "PBEsol": 2.66, "PBEsol on the mesh": 2.59}, "principal_values_in_HSE06_MHz": [49.0, 40.2, 40.1], "axis_of_b_in_HSE06": "0.05 0.02 1.00", "quadrupole_coupling_eQVzz/h_MHz": {"HSE06": -21.6, "DD-PBE0": -21.3, "r²SCAN": -21.0, "PBEsol": -20.2, "PBEsol on the mesh": -19.5}, "η_in_HSE06": 0.48}, {"nucleus": "¹¹B", "count": 1, "role": "the defect's own", "place_Å": "0.94 -0.54 0.39", "from_the_nearest_atom_with_the_most_spin_Å": 3.91, "neighbours": "3 C at 1.65 Å", "spin_on_each_atom": {"HSE06": 0.003, "DD-PBE0": 0.003, "r²SCAN": 0.003, "PBEsol": 0.004, "PBEsol on the mesh": 0.003}, "spin_in_its_sphere_in_HSE06": {"p": 0.001}, "isotropic_a_MHz": {"HSE06": 1.37, "DD-PBE0": 1.49, "r²SCAN": 1.82, "PBEsol": 1.69, "PBEsol on the mesh": 2.3}, "core's_part_of_a_in_HSE06_MHz": -0.23, "axial_b_MHz": {"HSE06": 0.34, "DD-PBE0": 0.36, "r²SCAN": 0.37, "PBEsol": 0.4, "PBEsol on the mesh": 0.32}, "principal_values_in_HSE06_MHz": [2.06, 1.07, 0.98], "axis_of_b_in_HSE06": "0.44 -0.20 0.87", "quadrupole_coupling_eQVzz/h_MHz": {"HSE06": 3.96, "DD-PBE0": 3.85, "r²SCAN": 3.89, "PBEsol": 3.54, "PBEsol on the mesh": 3.65}, "η_in_HSE06": 0.03}, {"nucleus": "²⁹Si", "count": 1, "role": "the one with the most spin in HSE06", "place_Å": "-0.97 0.57 -2.83", "neighbours": "3 C at 1.83 to 1.84 Å and 1 Cl at 2.44 Å", "spin_on_each_atom": {"HSE06": 0.306, "DD-PBE0": 0.293, "r²SCAN": 0.305, "PBEsol": 0.252, "PBEsol on the mesh": 0.258}, "spin_in_its_sphere_in_HSE06": {"s": 0.014, "p": 0.12, "d": 0.018}, "isotropic_a_MHz": {"HSE06": -107, "DD-PBE0": -101, "r²SCAN": -124, "PBEsol": -96.5, "PBEsol on the mesh": -84.5}, "axial_b_MHz": {"HSE06": -41.6, "DD-PBE0": -40.1, "r²SCAN": -40.5, "PBEsol": -34.7, "PBEsol on the mesh": -36.2}, "principal_values_in_HSE06_MHz": [-191, -65.8, -65.7], "axis_of_b_in_HSE06": "-0.01 0.00 1.00"}, {"nucleus": "¹³C", "count": 1, "place_Å": "0.61 -0.34 -2.95", "from_the_nearest_atom_with_the_most_spin_Å": 1.83, "neighbours": "4 Si at 1.83 to 1.89 Å", "spin_on_each_atom": {"HSE06": 0.032, "DD-PBE0": 0.032, "r²SCAN": 0.031, "PBEsol": 0.031, "PBEsol on the mesh": 0.03}, "spin_in_its_sphere_in_HSE06": {"s": 0.004, "p": 0.005}, "isotropic_a_MHz": {"PBEsol": 33.8, "PBEsol on the mesh": 22.3}, "core's_part_of_a_in_HSE06_MHz": -0.21, "axial_b_MHz": {"HSE06": 1.98, "DD-PBE0": 1.92, "r²SCAN": 2.02, "PBEsol": 1.74, "PBEsol on the mesh": 1.84}, "principal_values_in_HSE06_MHz": [36.8, 31.1, 30.6], "axis_of_b_in_HSE06": "0.62 -0.29 0.73"}, {"nucleus": "²⁹Si", "count": 1, "caution": "Some of these results are doubtful; see the notes after them.", "place_Å": "0.56 -0.31 -4.84", "from_the_nearest_atom_with_the_most_spin_Å": 2.68, "neighbours": "4 C at 1.88 to 1.89 Å", "spin_on_each_atom": {"HSE06": 0.06, "DD-PBE0": 0.058, "r²SCAN": 0.058, "PBEsol": 0.053, "PBEsol on the mesh": 0.052}, "spin_in_its_sphere_in_HSE06": {"s": 0.003, "p": 0.002, "d": 0.014}, "isotropic_a_MHz": {"HSE06": -32.3, "DD-PBE0": -33.6, "r²SCAN": -30.2, "PBEsol": -38.4, "PBEsol on the mesh": -21.7}, "axial_b_MHz": {"HSE06": -1.31, "DD-PBE0": -1.37, "r²SCAN": -1.12, "PBEsol": -1.47, "PBEsol on the mesh": -1.51}, "principal_values_in_HSE06_MHz": [-34.9, -31.0, -31.0], "axis_of_b_in_HSE06": "0.88 -0.46 -0.11", "notes_on_the_results": {"caution": ["Between the one k-point and the mesh, PBEsol differs by over a third in this shell's largest hyperfine coupling, so every method is rough there."]}}, {"nucleus": "¹³C", "count": 1, "place_Å": "-0.97 2.40 -2.94", "from_the_nearest_atom_with_the_most_spin_Å": 1.83, "neighbours": "4 Si at 1.83 to 1.90 Å", "spin_on_each_atom": {"HSE06": 0.033, "DD-PBE0": 0.033, "r²SCAN": 0.031, "PBEsol": 0.032, "PBEsol on the mesh": 0.031}, "spin_in_its_sphere_in_HSE06": {"s": 0.003, "p": 0.005}, "isotropic_a_MHz": {"HSE06": 22.4, "DD-PBE0": 21.7, "r²SCAN": 25.9, "PBEsol": 19.0, "PBEsol on the mesh": 18.4}, "core's_part_of_a_in_HSE06_MHz": -0.61, "axial_b_MHz": {"HSE06": 2.25, "DD-PBE0": 2.19, "r²SCAN": 2.31, "PBEsol": 2.02, "PBEsol on the mesh": 1.99}, "principal_values_in_HSE06_MHz": [26.9, 20.3, 20.0], "axis_of_b_in_HSE06": "0.06 0.67 0.74"}, {"nucleus": "¹³C", "count": 1, "place_Å": "-0.97 4.13 -5.45", "from_the_nearest_atom_with_the_most_spin_Å": 4.42, "neighbours": "4 Si at 1.88 to 1.89 Å", "spin_on_each_atom": {"HSE06": 0.016, "DD-PBE0": 0.016, "r²SCAN": 0.016, "PBEsol": 0.016, "PBEsol on the mesh": 0.016}, "spin_in_its_sphere_in_HSE06": {"s": 0.003, "p": 0.008}, "isotropic_a_MHz": {"HSE06": 23.1, "DD-PBE0": 23.5, "r²SCAN": 23.6, "PBEsol": 24.5, "PBEsol on the mesh": 22.7}, "core's_part_of_a_in_HSE06_MHz": -1.03, "axial_b_MHz": {"HSE06": 1.47, "DD-PBE0": 1.47, "r²SCAN": 1.48, "PBEsol": 1.41, "PBEsol on the mesh": 1.37}, "principal_values_in_HSE06_MHz": [26.1, 21.7, 21.6], "axis_of_b_in_HSE06": "0.04 0.78 -0.62"}, {"nucleus": "²⁹Si", "count": 1, "place_Å": "-2.49 -0.31 -4.84", "from_the_nearest_atom_with_the_most_spin_Å": 2.67, "neighbours": "4 C at 1.88 to 1.90 Å", "spin_on_each_atom": {"HSE06": 0.061, "DD-PBE0": 0.06, "r²SCAN": 0.059, "PBEsol": 0.054, "PBEsol on the mesh": 0.054}, "spin_in_its_sphere_in_HSE06": {"s": 0.001, "p": 0.002, "d": 0.015}, "isotropic_a_MHz": {"PBEsol": -11.9, "PBEsol on the mesh": -16.8}, "axial_b_MHz": {"HSE06": -1.63, "DD-PBE0": -1.68, "r²SCAN": -1.5, "PBEsol": -1.75, "PBEsol on the mesh": -1.67}, "principal_values_in_HSE06_MHz": [-13.3, -8.52, -8.33], "axis_of_b_in_HSE06": "0.85 0.51 0.14"}], "agreement_between_methods": {"about": "Each is against HSE06. The overlap is 1 − Σ|s − s′|/Σ(|s| + |s′|) over all atoms, and is 1 where their spins are the same. The counts and the mean are over the shells above that have a principal value of 5 MHz or more in HSE06, and the mean is of the changes' sizes, in the principal value whose axis lies nearest to that of HSE06's largest.", "DD-PBE0": {"overlap_of_the_atoms'_spins": 0.98, "shells_with_the_same_sign_of_a": "7 of 7", "same_strongest_shell": true, "mean_change_in_the_largest_principal_value_percent": 3}, "r²SCAN": {"overlap_of_the_atoms'_spins": 0.99, "shells_with_the_same_sign_of_a": "7 of 7", "same_strongest_shell": true, "mean_change_in_the_largest_principal_value_percent": 9}, "PBEsol": {"overlap_of_the_atoms'_spins": 0.92, "shells_with_the_same_sign_of_a": "7 of 7", "same_strongest_shell": true, "mean_change_in_the_largest_principal_value_percent": 11}}, "host_crystal": {"space_group": "P6_3mc", "primitive_cell_Å": ["3.0779 0.0000 0.0000", "-1.5390 2.6655 0.0000", "0.0000 0.0000 10.0772"], "supercell_matrix": [[0, 4, 0], [2, -1, -1], [-5, -2, 0]], "nearest_image_Å": 12.3}, "run_times": ["a rough start in PBEsol or PBEsol+U, an HSE06 relaxation, and the couplings in HSE06 and then in the three other methods, and in PBEsol on a mesh, in VASP (160 atoms): 4,470 s on 16 vCPUs (AMD EPYC)."]}